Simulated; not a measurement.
{"formula": "Mg2ZnTe3", "space_group": "Cc", "property": "self-trapping of a carrier as a small polaron", "of": {"carrier": "electron"}, "method": {"name": "r²SCAN+rVV10 supercell at one k-point, searched from several distortions in PBEsol, with the carrier's self-interaction avoided by taking its energy from an orbital of the distorted, neutral cell and its forces from a run with a twentieth of it, and corrected for the cell's size", "program": "VASP 6.6.1, with our DFT code for the permittivities, and pydefect 0.10.1 for the correction", "known_error": "In 34 cases in oxides and halides, of which only three were free holes, it agreed with measurement on whether a carrier traps itself."}, "notes": ["A starting distortion around a single atom was calculated for Zn and Mg, and for no other element.", "Only a few of the crystal's bonds and sites were distorted, so a trap elsewhere isn't ruled out.", "The values leave out spin–orbit coupling.", "The remaining notes are on the crystal's structure and ground state.", "The gap in r²SCAN+rVV10 is typically 20 to 30% too narrow, by our tests.", "With spin–orbit coupling a gap in r²SCAN+rVV10 is usually too narrow, so it needn't be nearer the real one than the gap without."], "values": {"trapping_energy_eV": 0.0}, "structure": {"cell": {"a": 7.737, "b": 13.444, "c": 7.714, "beta": 109.17}, "sites": [["Mg", "4a", 0, 0.0841, 0], ["Mg", "4a", 0.0006, 0.253, 0.5006], ["Zn", "4a", 0.0012, 0.4199, 0.0014], ["Te", "4a", 0.3633, 0.4159, 0.1189], ["Te", "4a", 0.3799, 0.2421, 0.6199], ["Te", "4a", 0.3824, 0.077, 0.1364]], "relaxed_in": "r²SCAN+rVV10", "starting_structure": "a calculated one from the Alexandria database"}, "ground_state": {"method": "r²SCAN+rVV10", "program": "our DFT code", "energy_above_hull_meV_per_atom": 14, "magnetic_order": "none"}, "notes_on_the_results": {"notes": ["The supercell has 48 atoms, and its images lie 11.8 Å apart. In that cell, at one mean-value k-point, away from Γ, VASP relaxed three starting distortions with PBEsol, in which none bound the electron, and then the likeliest of them with r²SCAN+rVV10. In r²SCAN+rVV10, at that k-point, the undistorted cell's lowest empty orbital is 52% on Te, 37% on Zn and 10% on Mg, counting only what lies within spheres about the atoms, which would miss much of it if it is s-like.", "No self-trapped electron was found. Held on a single Zn (one with 4 Te neighbours), it costs 0.51 eV more than a free electron at the conduction-band bottom, and is on the verge of spreading out. So the trapping energy is given as 0. A large polaron, wider than the cell, isn't ruled out."]}, "run_times": {"this_property": ["Our DFT code, r²SCAN single point, 2 runs (12 atoms): 28 s (3×3×3 k-mesh) and 40 s (5×5×5 k-mesh) on 4 vCPUs.", "Our DFT code, r²SCAN single point with band energies, 2 runs (12 atoms, 3×3×3 k-mesh): 19 s (bands at 5 k-points) and 2.6 min (bands at 80 k-points) on 4 vCPUs.", "Our DFT code, r²SCAN DFPT Γ-point phonons, permittivity and Born charges with their ground state (12 atoms, 36 k-points, further k-points of its own for the field's response): 8.8 min on 4 vCPUs (Intel Xeon Platinum 8259CL).", "pydefect, finite-size charge corrections: 4 s on 4 vCPUs (AMD EPYC)."]}}